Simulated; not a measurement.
{"formula": "Li2SnTeO6", "space_group": "Pnn2", "property": "Seebeck coefficient against doping and temperature", "of": {"carriers": "holes"}, "method": {"name": "Boltzmann equation at a constant relaxation time, on r²SCAN's bands with spin–orbit coupling", "program": "The DFT code and BoltzTraP2 26.3.1", "known_error": "In our only tests with gaps over 1 eV in r²SCAN, on three oxides and TiCoSb, whose gaps reach 2.2 eV, it fell short of all 14 measured coefficients, typically by a third. Our checks add no k-points between the lines that a note describes, so a value can occasionally be off by several times what they show, above all where many bands cross near an edge, as in a supercell."}, "notes": ["Each mass is that of one parabolic band with as many holes and the same conductivity or Seebeck coefficient.", "The values without an axis are for grains of all orientations side by side.", "While one sign of carrier conducts, the coefficient depends on how the relaxation time changes with energy, and not on its length. The second set of values has scattering in proportion to the density of states, which in doped crystals missed measurements by more, nearly always falling short, and sometimes had the wrong sign.", "Doping only moves the Fermi level in the static crystal's bands, which is crude at 10²¹ per cm³. Phonon drag and polarons are left out, and whether the crystal can be so doped or so heated isn't calculated.", "The remaining notes are on the crystal's structure and ground state.", "The gap in r²SCAN is typically 20 to 30% too narrow, by our tests."], "caution": "Some of these results are doubtful; see the notes after them.", "values": {"net_doping_per_cm3": [1e+18, 1e+19, 1e+20, 1e+21], "seebeck_coefficient_microvolt_per_K": {"300 K": [659, 461, 266, 100], "600 K": [746, 548, 351, 164], "900 K": [792, 594, 396, 202]}, "seebeck_coefficient_with_scattering_by_density_of_states_microvolt_per_K": {"300 K": [608, 410, 217, 54], "600 K": [689, 491, 293, 105], "900 K": [738, 540, 342, 147]}, "seebeck_coefficient_by_axis_microvolt_per_K": {"a": {"300 K": [658, 460, 266, 104], "600 K": [753, 555, 358, 173], "900 K": [799, 601, 403, 209]}, "b": {"300 K": [null, null, null, 97], "600 K": [null, null, 346, 155], "900 K": [802, 604, 406, 216]}, "c": {"300 K": [658, 460, 265, 100], "600 K": [745, 547, 350, 162], "900 K": [788, 590, 392, 197]}}, "conductivity_over_relaxation_time_1e18_per_ohm_m_s": {"300 K": [0.0099, 0.099, 0.98, 8.7], "600 K": [0.0078, 0.078, 0.77, 6.9], "900 K": [0.0057, 0.057, 0.56, 5.1]}, "conductivity_over_relaxation_time_by_axis_1e18_per_ohm_m_s": {"a": {"300 K": [0.0054, 0.054, 0.54, 4.7], "600 K": [0.0044, 0.044, 0.43, 3.9], "900 K": [0.0033, 0.033, 0.33, 3.0]}, "b": {"300 K": [null, null, null, 3.0], "600 K": [null, null, 0.25, 2.2], "900 K": [0.0018, 0.018, 0.18, 1.6]}, "c": {"300 K": [0.021, 0.21, 2.1, 18], "600 K": [0.017, 0.17, 1.6, 15], "900 K": [0.012, 0.12, 1.2, 11]}}, "fermi_level_below_the_valence_band_top_eV": {"300 K": [-0.13, -0.07, -0.01, 0.09], "600 K": [-0.33, -0.21, -0.09, 0.05], "900 K": [-0.56, -0.38, -0.2, -0.01]}, "conductivity_mass_in_electron_masses": {"300 K": [2.8, 2.8, 2.9, 3.2], "600 K": [3.6, 3.6, 3.6, 4.1], "900 K": [4.9, 4.9, 5.0, 5.5]}, "seebeck_mass_in_electron_masses": {"300 K": [3.6, 3.6, 3.6, 3.6], "600 K": [3.5, 3.5, 3.5, 3.5], "900 K": [3.4, 3.4, 3.4, 3.2]}, "highest_power_factor_over_relaxation_time_1e10_W_per_m_K2_s": {"300 K": 9.6, "600 K": 18, "900 K": 21}, "doping_at_that_power_factor_per_cm3": {"300 K": 5e+20, "600 K": 9e+20, "900 K": 1e+21}, "seebeck_coefficient_at_that_power_factor_microvolt_per_K": {"300 K": 146, "600 K": 172, "900 K": 202}, "gap_of_these_bands_eV": 3.09}, "structure": {"cell": {"a": 4.915, "b": 5.208, "c": 8.541}, "sites": [["Li", "2a", 0, 0, 0], ["Li", "2b", 0, 0.5, 0.3814], ["Sn", "2a", 0, 0, 0.5929], ["Te", "2b", 0, 0.5, 0.7837], ["O", "4c", 0.208, 0.1886, 0.7765], ["O", "4c", 0.2069, 0.6615, 0.6152], ["O", "4c", 0.266, 0.1601, 0.4362]], "relaxed_in": "r²SCAN", "starting_structure": "a measured one from the Crystallography Open Database"}, "ground_state": {"method": "r²SCAN", "program": "dft", "energy_above_hull_meV_per_atom": 0, "magnetic_order": "none"}, "notes_on_the_results": {"notes": ["The bands have a gap of 3.09 eV, against a gap of 3.09 eV without spin–orbit coupling.", "Within 0.3 eV of their top, the valence bands have maxima at Γ (one valley), at the zone-boundary point k = (0, 0.5, 0) (one valley, in one spin–orbit branch, 0.17 eV lower) and at the zone-boundary point k = (0.5, 0, 0) (one valley, 0.25 eV lower). Here k is in the reciprocal axes of the conventional cell. Valleys with a barrier of under 15 meV between them count as one. Where the coupling parts the spins, a valley that is named for a point may lie beside it. Where two bands cross, the interpolation can make the crossing look like a valley.", "The sums count the calculated bands' states within 1.2 eV of the band edges, with BoltzTraP2's limit on the Fermi function's argument (fd._FD_XMAX) set to 60. For the second set, our script finds the mean squared velocity at each energy in bins of 0.005 meV, on up to eight randomly shifted k-meshes.", "BoltzTraP2 interpolated the bands from 372 k-points that symmetry leaves distinct, and misses further points near the edges by about 1 meV. The crystal's lattice planes lie up to 8.5 Å apart, so each k-point near a band edge was put on a line of 12 across the zone, at right angles to those planes. As a check, the sums were repeated with lines of half as many, and with a Fourier series that is smoother from one line to the next, each time with other random shifts. That changes the given tables of Seebeck coefficients and conductivities by 5% or less, with a coefficient's size taken as at least 86 μV/K and at most 500. Any that it changes by over 5%, or doesn't give, is null, as is an axis's coefficient wherever its conductivity is. So is any mass or power factor that rests on one, or itself changes by over 10%, or whose best doping isn't settled.", "The highest power factor is sought among the dopings of 10¹⁷ to 10²¹ per cm³ that give the coefficient the carriers' own sign, and leave the Fermi level within 0.5 eV of the gap. At 900 K it is still rising at one of those limits.", "The remaining notes are on the crystal's structure and ground state.", "The crystal's relaxation moved far from the starting structure."]}, "run_times": {"this_property": ["r²SCAN+SOC single point with band energies, 3 runs (20 atoms, 48 k-points): from 24 s (bands at 25 k-points) to 39 s (bands at 68 k-points) on 16 vCPUs (AMD EPYC), summing to 91 s.", "r²SCAN+SOC single point with band energies, 2 runs (20 atoms, 48 k-points): 2.7 min (bands at 134 k-points) and 3.1 min (bands at 133 k-points) on 16 vCPUs (Intel Xeon).", "BoltzTraP2, band interpolation and Boltzmann transport, 3 runs (20 atoms, 26 bands): from 40 s to 48 s (both of those: 372 irreducible k-points) on 4 vCPUs (AMD EPYC), summing to 2.2 min.", "BoltzTraP2, band interpolation and search for valleys (20 atoms, 26 bands, 111 irreducible k-points): 2 s on 4 vCPUs (Intel Xeon).", "Together these used 2.1 vCPU-hours."]}}